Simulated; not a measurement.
{"fragment": "CN", "formula": "CN", "covered_by": "N*, 4 in the cell, or 4.4 a nm²", "face": "CoAl(110)", "about": "Part of a network of reactions for the thermal atomic layer deposition of CoAl on itself. The slab was cut from the crystal at rev-vdW-DF2's lattice (a = 2.839 Å), and is 6.2 Å thick, with its lowest 50% of atoms held and Al and Co outermost. It's the face that NiAl and RhAl have lowest in rev-vdW-DF2, and its surface energy is 5% above that of CoAl's own lowest, (210), at the middle of the film's range of chemical potentials. In rev-vdW-DF2's tests of this slab with Cl, CO and an adatom, a finer k-mesh than the energies' moved an energy of adsorption by up to 0.02 eV (0.8%), a wider cell (where the site was the same) by 0.006 eV (0.3%), and more held layers by 0.04 eV (1.9%), where the percentages are of those energies' mean size. The clean slab has no moment in rev-vdW-DF2, but r²SCAN+rVV10 has a magnetic state that is 41 meV an atom lower, which isn't used.", "method": "Plane-wave PAW DFT in our DFT code. rev-vdW-DF2 made the structures and vibrations, from starts that learned potentials proposed, and r²SCAN+rVV10, optB88-vdW and RPBE are single points on those structures. optB88-vdW is close kin to rev-vdW-DF2, so their agreement shows little. RPBE has no dispersion, so it binds large fragments too weakly, to the slab and to each other. A star marks what is adsorbed. Energies are electronic, with no zero-point energy unless they say so. PET-MAD ran with D3 dispersion. The slab is Al32Co32, with its lowest 32 atoms held, in a cell of 0.91 nm² by 20 Å, with a dipole correction. Its k-mesh is 2×2 shifted for structures and 3×3 shifted for energies, which are extrapolated from a Gaussian smearing of 0.2 eV. Each energy had a search for lower electronic states. rev-vdW-DF2's also tested for a magnet, and the other methods have spin only where it found one. In a bond or a structure the slab's atoms are marked (s) and the layer's (l), and z is from the slab's highest atom under the layer alone. Atoms count as bonded within 1.22 times the sum of their covalent radii plus 0.1 Å, and hollows of different stacking aren't told apart. Wavenumbers are with the slab held still, so by the reduced mass the stretch of a bond to one of its atoms is too low, by up to about half where that atom is much the lighter. The layer is held still too, so the stretch of a heavy atom's bond to one of its light atoms can be several times too low. The layer's copies are spectators, and whatever the equation names is added to them. Every structure has that same count, which stay whole on the slab but are arranged anew, and its energy is taken against the layer alone, as its own search arranged it, which needn't be the lowest way. What is added can squeeze the spectators into the rest of a small cell, which can cost more than on a wide face at this coverage. Only a metal atom that is added, bare or in a complex, may bond to spectators, and not if one of its ligands is their like. Any other bond to one counts as another species, and so as another step. Whether such a layer would form, or last at a process's temperature, isn't tested here.", "the_layer_alone_in_rev-vdW-DF2": {"copies_by_their_bonds": {"N to 2 Al and 2 Co": 2, "N to 1 Al and 2 Co": 2}}, "known_errors": ["Against 9 binding energies of H, O and small molecules on Ru, Rh and Ir, derived from measurements, the mean absolute error was 0.33 eV (29% of the mean size) in rev-vdW-DF2, 0.49 (43%) in r²SCAN+rVV10, 0.33 (29%) in optB88-vdW and 0.29 (25%) in RPBE. In rev-vdW-DF2, all of them were too strong. RPBE's error is mostly that of NH₃ and two alkanes, which it binds too weakly or not at all. In rev-vdW-DF2, 7 differences between them of over 0.2 eV (0.61 on average) were 25% off, and 100% had the right sign. So rev-vdW-DF2 missed our pass mark (0.2 eV and 25%, with differences under 50% off and 85% right in sign). Trends between faces are barely tested. No measured case had a halogen, a precursor or a large ligand, or was on Mo or a compound.", "That check is of clean faces. Among spectators only two values were checked, water's binding among O on Ru and CO's barrier to burning among O on Rh (with 0.44 of a layer, against the measured 0.5), and the mean absolute error was 0.18 eV (20% of the mean size) in rev-vdW-DF2, 0.33 (37%) in r²SCAN+rVV10, 0.18 (21%) in optB88-vdW and 0.27 (30%) in RPBE. These are too few for a pass.", "A lower arrangement may exist. A fragment that is no step's reactant has seldom had such a start.", "Of 161 random states and tops on covered faces, a search twice as long from another seed found one lower by over 0.1 eV for 29 (18%), by 1.12 eV at most, and only a higher one for 25. It found one for 1 of the 2 that had none.", "In 14 random cases with no spin in the narrower cells, VASP's r²SCAN+rVV10 gave the saddles' heights over their two ends within 0.008 eV of this program's on average (1.0% of their mean size), and 0.04 eV at worst."], "search": "The learned potential PET-MAD relaxed 72 starts, and then 32 changes to the lowest. Some were set aside, as it bonded to a spectator (9 starts). Another learned potential relaxed the lowest again. DFT relaxed 5 of the proposed structures.", "reaction": "CH4(g) + NH3(g) → CN* + 3.5 H2(g)", "its_energy_eV": {"covered": {"rev-vdW-DF2": 1.88, "r²SCAN+rVV10": 1.99, "optB88-vdW": 1.82, "RPBE": 2.71, "range": "0.89 eV, 42% of their mean size (0.17 eV without RPBE)", "signs": "agree"}, "clean": {"rev-vdW-DF2": 1.63, "r²SCAN+rVV10": 1.74, "optB88-vdW": 1.58, "RPBE": 2.22}}, "rise_from_the_clean_face_eV": {"rev-vdW-DF2": 0.25, "r²SCAN+rVV10": 0.25, "optB88-vdW": 0.24, "RPBE": 0.49, "range": "0.25 eV, 81% of their mean size (0.01 eV without RPBE)", "signs": "agree"}, "in_rev-vdW-DF2": {"bonded": "C to 1 Al and 2 Co; N to 1 Al and 2 Co", "bonded_on_the_clean_face": "C to 1 Al and 2 Co; N to 1 Al and 1 Co", "bonds_to_the_slab_Å": {"C1–Al(s)": [2.0], "C1–Co(s)": [2.02, 2.07], "N2–Al(s)": [1.96], "N2–Co(s)": [2.07, 2.08]}, "own_bonds_Å": {"C1–N2": 1.26}, "bader_charge_e": -1.44, "bader_charges_e": {"C1": -0.02, "N2": -1.42}, "work_function_eV": {"the_layer_alone": 5.21, "with_it": 5.29}, "wavenumbers_cm-1": "284 327 355 384 415 1545", "moment_of_the_cell_μB": {"the_layer_alone": 1.6, "with_it": 0}, "to_the_nearest_spectators_Å": ["C1–N(l) 3.32", "N2–N(l) 3.34", "C1–N(l) 3.55"], "structure_Å": "C1 0.00 0.00 1.21; N2 -1.07 0.66 1.25; Al(s) 1.15 -1.10 0.00; Co(s) 0.10 1.32 -0.32; Co(s) -1.28 -0.81 -0.21; Al(s) -2.33 1.38 -0.07; N(l) -2.26 -2.28 0.35; N(l) -3.85 2.35 0.49; N(l) 3.53 0.28 0.89"}, "doubts": ["Some of these results are doubtful; see the notes after them."], "notes_on_the_results": {"doubts": ["The layer alone has a moment, but r²SCAN+rVV10 would make the whole slab a magnet. So that method ran without spin, and its energy includes rev-vdW-DF2's change with spin, of -0.01 eV.", "The layer alone had the program's warning on its electronic state: unconfirmed state."]}, "run_times": ["a search for a fragment's layers with the learned potential PET-MAD (80 atoms): 1,536 s on 16 vCPUs (AMD EPYC).", "anneals by molecular dynamics, and relaxations with a learned potential, and not DFT (68 atoms): 113 s on one shared H100.", "relaxations with a learned potential, and not DFT, 2 runs (68 to 70 atoms): 1 to 2 s each on one shared H100.", "rev-vdW-DF2 relaxation of a slab in our DFT code, 10 runs (68 to 70 atoms): 27 to 169 s each on 16 vCPUs (AMD EPYC, Intel Xeon).", "rev-vdW-DF2 single point on a slab in our DFT code, with a search for lower electronic states, 4 runs (68 to 70 atoms): 32 to 963 s each on 16 vCPUs (AMD EPYC, Intel Xeon).", "a search for a fragment's poses with the learned potential PET-MAD (66 atoms): 172 s on 16 vCPUs (AMD EPYC).", "a search for a fragment's poses among spectators with the learned potential PET-MAD (70 atoms): 298 s on 16 vCPUs (Intel Xeon).", "r²SCAN+rVV10 single point on a slab in our DFT code, with a search for lower electronic states, 2 runs (68 to 70 atoms): 95 to 119 s each on 16 vCPUs (AMD EPYC, Intel Xeon).", "optB88-vdW single point on a slab in our DFT code, with a search for lower electronic states, 2 runs (68 to 70 atoms): 24 to 2,078 s each on 16 vCPUs (AMD EPYC).", "RPBE single point on a slab in our DFT code, with a search for lower electronic states, 2 runs (68 to 70 atoms): 37 to 415 s each on 16 vCPUs (AMD EPYC).", "rev-vdW-DF2 force constants of an adsorbate by finite differences in our DFT code (70 atoms): 94 s on 16 vCPUs (AMD EPYC)."]}